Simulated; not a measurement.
{"material": "Nb₅Si₃ on AlN(10-10)", "family": "contacts to nitride semiconductors", "design": {"semiconductor": "AlN", "face": "(10-10)", "contact": "Nb5Si3"}, "name": "Nb₅Si₃ on AlN(10-10)", "semiconductor": "AlN", "semiconductor_face": "(10-10)", "contact": "Nb5Si3", "contact_structure": "relaxed from COD 1528784", "contact_space_group": "I4/mcm", "spin": "none, so any magnetic order is left out", "terminating_element": null, "segregated_element": null, "method": "Periodic cells of alternating semiconductor and contact, each with two interfaces and its own orientation of the contact, which takes the strain. The learned potential PET-MAD chose each cell's endings and arrangement. Our DFT code then relaxed all but the semiconductor's middle in r²SCAN (PAW, 480 eV). A barrier joins r²SCAN's Fermi level to the bulk's HSE06 band edges through the electrostatic potential in that middle, with spin–orbit coupling in the valence edge. It and the interface energy are means of the cell's two interfaces. The interface energy is against the bulk semiconductor and the strained contact, whose strain energy is the learned potential's, at the chemical potentials given, which are in the middle of any range that is left free, and against the pure element for any added atoms. That with no reservoir has each cell at the potentials that favour it least, of those that the two crystals allow. A relaxation has settled once its forces are under 0.12 eV/Å and the next step promises under 0.03 eV, or once they are under 0.35 eV/Å and two steps have gained under 0.03 eV.", "check_against_measurements": {"summary": "This method failed its comparison with measurements on such contacts. Against published electron barriers of 13 contacts on GaN and AlN, it was 1.16 eV off (root mean square), though studies of n-type and p-type layers differ by more than that among themselves. Within one study, the difference between two contacts was 1.00 eV off, which is worse than the 0.42 eV of predicting none. AlGaN₂, BN, most compounds and interface energies are unchecked. That comparison came before the search was made to favour stoichiometric faces, and a rerun of most of its cases was still worse than predicting none. The calculated gaps of GaN and AlN are 3.15 and 5.61 eV, against a measured 3.43 (Liu et al., MRS Proceedings) and 6.02 (Physical Review B 82, 075208, 2010). So these values are this method's, and aren't known to be a real contact's.", "properties": {}}, "notes": ["with one cell, the barrier is that of the arrangement found, and another search could give a different one", "every interface is clean and at 0 K; the search lets the outer 3 to 4 Å of each crystal mix, which for a reactive metal can take up most or all of the contact, as that may be only 11 Å thick", "the search is short and can miss the lowest arrangement, and the barriers have no image lowering or band bending", "the k-mesh is shifted to leave out the zone's centre, so states at a band's very edge aren't sampled; a negative barrier means that the Fermi level lies in the band, and its size is rough", "VASP supplied the band edges' small steps from the k-mesh to the true extrema, and the spin–orbit shift", "in choosing the cells, any more or less N than a stoichiometric face has was priced at whichever end of the semiconductor's range of chemical potentials favours it least"], "electron_barrier_eV": 2.54, "hole_barrier_eV": 3.06, "hse06_band_gap_eV": 5.61, "interface_energy_J_per_m2": 2.62, "interface_energy_with_no_reservoir_J_per_m2": 2.97, "values_are": "means over the cells", "cells_without_a_result": 0, "barrier_standard_error_eV": 0.27, "barrier_standard_error_is": "from the 0.27 eV by which such a contact's cells usually scatter", "chemical_potentials_against_the_elements_eV": {"Al": -1.63, "N": -1.63, "Nb": -0.59, "Si": -0.98}, "cells": [{"contact_face": "(110)", "contact_strains_percent": [6.8, 4.6], "area_angstrom2": 61.8, "formula": "Al72N72Nb32Si22", "electron_barrier_eV": 2.54, "hole_barrier_eV": 3.06, "interface_energy_J_per_m2": 2.62, "k_mesh": [4, 4, 1], "largest_force_eV_per_angstrom": 0.11, "relaxation_settled": true, "thickest_mixed_layer_angstrom": 0.0, "contact_atoms": 54, "contact_atoms_over_3.6_angstrom_from_the_semiconductors": 38, "structure_from_the_learned_potential": {"lattice_angstrom": [[6.212, 4.974, 0.0], [-6.212, 4.974, 0.0], [-1.519, -2.484, 39.78]], "species": ["Nb", "Si", "Si", "Nb", "Nb", "Nb", "Si", "Nb", "Nb", "Si", "Nb", "Nb", "Si", "Si", "Al", "Al", "N", "N", "Al", "Al", "N", "N", "N", "N", "Al", "N", "Al", "Al", "Al", "N", "Al", "N", "N", "Al", "Al", "N", "N", "Al", "N", "N", "N", "N", "Al", "Al", "Al", "Al", "Al", "N", "Al", "N", "Al", "N", "Al", "N", "Al", "N", "Al", "N", "Al", "N", "Al", "N", "Al", "N", "Al", "N", "Al", "N", "Al", "N", "Al", "N", "Al", "N", "Al", "N", "Al", "N", "Al", "N", "Al", "N", "Al", "N", "Al", "N", "Al", "N", "Al", "N", "Al", "N", "Al", "N", "Al", "N", "Al", "N", "Al", "N", "Al", "N", "Al", "N", "Al", "N", "Al", "N", "Al", "N", "Al", "N", "Al", "N", "Al", "N", "Al", "N", "Al", "N", "Al", "N", "Al", "N", "Al", "N", "Al", "Al", "Al", "Al", "N", "N", "N", "N", "Al", "N", "N", "Al", "N", "Al", "N", "Al", "N", "Al", "Al", "Al", "N", "Al", "N", "N", "N", "N", "Al", "Al", "N", "N", "Al", "Al", "Si", "Si", "Nb", "Nb", "Si", "Nb", "Nb", "Si", "Nb", "Nb", "Nb", "Si", "Si", "Nb", "Si", "Nb", "Nb", "Nb", "Nb", "Si", "Si", "Nb", "Nb", "Si", "Si", "Nb", "Si", "Nb", "Nb", "Nb", "Si", "Nb", "Nb", "Nb", "Nb", "Si", "Si", "Nb", "Nb", "Si"], "cartesian_positions_angstrom": [[-1.335, 2.056, -15.489], [-3.104, 6.579, -15.453], [-3.147, 4.076, -15.416], [1.288, 3.62, -15.366], [1.278, 7.044, -15.308], [-1.365, 8.662, -15.3], [2.718, 5.307, -13.971], [-4.895, 5.432, -13.984], [-1.35, 5.319, -13.954], [5.015, 5.671, -13.327], [3.113, 2.735, -13.183], [-2.957, 2.837, -13.162], [-0.105, 3.046, -13.078], [-0.132, 7.468, -13.025], [-3.096, 5.038, -11.295], [-0.054, 5.047, -11.278], [-0.01, 8.049, -11.259], [0.018, 3.117, -11.229], [3.142, 5.02, -11.205], [-0.008, 9.954, -11.197], [3.114, 3.127, -11.159], [-3.102, 3.108, -11.146], [1.543, 5.582, -10.391], [-4.658, 5.575, -10.351], [1.554, 2.498, -10.317], [-1.572, 5.585, -10.309], [1.55, 7.471, -10.314], [-1.559, 7.466, -10.29], [-1.536, 2.506, -10.287], [4.672, 5.581, -10.265], [1.546, 4.981, -8.532], [1.546, 3.083, -8.543], [1.54, 8.053, -8.54], [-4.655, 4.978, -8.513], [-1.558, 4.978, -8.503], [-1.546, 8.056, -8.522], [-1.544, 3.084, -8.518], [4.661, 4.977, -8.472], [0.002, 5.57, -7.638], [3.093, 5.571, -7.634], [-3.111, 5.572, -7.63], [0.01, 0.598, -7.621], [3.102, 7.47, -7.621], [-3.11, 7.47, -7.619], [0.005, 2.496, -7.609], [0.001, 7.465, -7.61], [0.002, 4.987, -5.823], [0.002, 3.09, -5.834], [-3.107, 4.987, -5.82], [-3.107, 3.087, -5.842], [3.102, 4.987, -5.82], [3.105, 3.089, -5.841], [0.004, 0.011, -5.815], [0.001, 8.06, -5.835], [-1.553, 2.501, -4.931], [4.659, 5.576, -4.931], [1.553, 7.475, -4.931], [1.553, 5.576, -4.931], [1.553, 2.501, -4.931], [-4.659, 5.576, -4.931], [-1.553, 7.475, -4.931], [-1.553, 5.576, -4.931], [1.553, 4.988, -3.138], [1.553, 3.089, -3.138], [-1.553, 4.988, -3.138], [-1.553, 3.089, -3.138], [4.659, 4.988, -3.138], [-1.553, 8.062, -3.138], [-4.659, 4.988, -3.138], [1.553, 8.062, -3.138], [0.0, 2.501, -2.242], [0.0, 0.602, -2.242], [-3.106, 2.501, -2.242], [3.106, 5.576, -2.242], [3.106, 2.501, -2.242], [-3.106, 5.576, -2.242], [0.0, 7.475, -2.242], [0.0, 5.576, -2.242], [3.106, 4.988, -0.448], [3.106, 3.089, -0.448], [0.0, 4.988, -0.448], [0.0, 3.089, -0.448], [0.0, 0.014, -0.448], [0.0, 8.062, -0.448], [-3.106, 4.988, -0.448], [-3.106, 3.089, -0.448], [1.553, 2.501, 0.448], [-4.659, 5.576, 0.448], [-1.553, 2.501, 0.448], [4.659, 5.576, 0.448], [-1.553, 7.475, 0.448], [-1.553, 5.576, 0.448], [1.553, 7.475, 0.448], [1.553, 5.576, 0.448], [4.659, 4.988, 2.242], [-1.553, 8.062, 2.242], [1.553, 4.988, 2.242], [1.553, 3.089, 2.242], [-4.659, 4.988, 2.242], [1.553, 8.062, 2.242], [-1.553, 4.988, 2.242], [-1.553, 3.089, 2.242], [3.106, 2.501, 3.138], [-3.106, 5.576, 3.138], [0.0, 2.501, 3.138], [0.0, 0.602, 3.138], [0.0, 7.475, 3.138], [0.0, 5.576, 3.138], [-3.106, 2.501, 3.138], [3.106, 5.576, 3.138], [0.0, 0.014, 4.931], [0.0, 8.062, 4.931], [3.106, 4.988, 4.931], [3.106, 3.089, 4.931], [-3.106, 4.988, 4.931], [-3.106, 3.089, 4.931], [0.0, 4.988, 4.931], [0.0, 3.089, 4.931], [-1.554, 7.475, 5.822], [-1.555, 5.577, 5.834], [1.558, 2.502, 5.82], [-4.658, 5.576, 5.841], [1.554, 7.474, 5.819], [1.554, 5.575, 5.841], [-1.556, 2.499, 5.815], [4.658, 5.574, 5.835], [-1.558, 4.984, 7.609], [4.658, 4.98, 7.61], [1.556, 4.985, 7.621], [-4.654, 4.985, 7.619], [-1.562, 3.086, 7.622], [1.558, 8.06, 7.629], [1.567, 3.086, 7.633], [-1.555, 8.058, 7.637], [-0.001, 2.492, 8.472], [-0.01, 5.573, 8.518], [-0.008, 0.599, 8.52], [0.006, 7.467, 8.502], [3.117, 5.568, 8.54], [3.103, 7.467, 8.512], [-3.099, 5.572, 8.543], [-3.098, 7.469, 8.531], [-0.01, 3.097, 10.265], [-0.017, 4.997, 10.287], [0.006, 9.954, 10.289], [3.107, 4.986, 10.313], [0.02, 8.073, 10.307], [-3.105, 4.988, 10.318], [-3.105, 3.091, 10.349], [3.117, 3.096, 10.389], [1.548, 5.598, 11.145], [-4.667, 5.615, 11.159], [-1.544, 2.496, 11.193], [1.517, 2.535, 11.205], [-1.57, 5.606, 11.232], [4.667, 5.565, 11.255], [-1.499, 7.54, 11.279], [1.544, 7.53, 11.295], [4.778, 4.988, 13.025], [-1.456, 5.555, 13.081], [1.402, 5.334, 13.163], [-4.675, 5.227, 13.183], [-0.371, 3.195, 13.322], [-0.206, 7.815, 13.951], [-2.88, 2.957, 13.986], [1.926, 2.826, 13.967], [-0.198, 1.208, 15.305], [3.366, 4.567, 15.304], [-2.857, 6.115, 15.363], [1.584, 6.571, 15.417], [-4.672, 4.097, 15.455], [-0.226, 4.541, 15.483], [1.586, 2.857, 16.504], [-2.768, 2.882, 16.89], [-0.324, 7.824, 16.902], [-4.656, 5.367, 17.643], [1.596, 5.343, 17.647], [4.679, 5.36, 17.612], [-1.567, 5.364, 17.675], [-0.29, 2.871, 18.378], [3.425, 2.875, 18.384], [1.562, 7.838, 18.708], [1.563, 1.624, 19.89], [3.35, 6.169, 19.875], [1.564, 4.108, 19.889], [-0.221, 9.507, 19.87], [-2.865, 4.542, 19.909], [-0.223, 6.168, 19.905], [1.566, 7.837, 21.072], [3.418, 2.874, 21.4], [-0.298, 2.871, 21.395], [1.531, 5.341, 22.13], [-4.641, 5.365, 22.135], [-1.549, 5.359, 22.169], [4.702, 5.362, 22.104], [-0.313, 7.852, 22.886], [-2.759, 2.849, 22.876], [1.54, 2.856, 23.277]]}, "structure_relaxed_in_r2scan": {"lattice_angstrom": [[6.212, 4.974, 0.0], [-6.212, 4.974, 0.0], [-1.526, -2.496, 39.765]], "species": ["Nb", "Si", "Si", "Nb", "Nb", "Nb", "Si", "Nb", "Nb", "Si", "Nb", "Nb", "Si", "Si", "Al", "Al", "N", "N", "Al", "Al", "N", "N", "N", "N", "Al", "N", "Al", "Al", "Al", "N", "Al", "N", "N", "Al", "Al", "N", "N", "Al", "N", "N", "N", "N", "Al", "Al", "Al", "Al", "Al", "N", "Al", "N", "Al", "N", "Al", "N", "Al", "N", "Al", "N", "Al", "N", "Al", "N", "Al", "N", "Al", "N", "Al", "N", "Al", "N", "Al", "N", "Al", "N", "Al", "N", "Al", "N", "Al", "N", "Al", "N", "Al", "N", "Al", "N", "Al", "N", "Al", "N", "Al", "N", "Al", "N", "Al", "N", "Al", "N", "Al", "N", "Al", "N", "Al", "N", "Al", "N", "Al", "N", "Al", "N", "Al", "N", "Al", "N", "Al", "N", "Al", "N", "Al", "N", "Al", "N", "Al", "N", "Al", "N", "Al", "Al", "Al", "Al", "N", "N", "N", "N", "Al", "N", "N", "Al", "N", "Al", "N", "Al", "N", "Al", "Al", "Al", "N", "Al", "N", "N", "N", "N", "Al", "Al", "N", "N", "Al", "Al", "Si", "Si", "Nb", "Nb", "Si", "Nb", "Nb", "Si", "Nb", "Nb", "Nb", "Si", "Si", "Nb", "Si", "Nb", "Nb", "Nb", "Nb", "Si", "Si", "Nb", "Nb", "Si", "Si", "Nb", "Si", "Nb", "Nb", "Nb", "Si", "Nb", "Nb", "Nb", "Nb", "Si", "Si", "Nb", "Nb", "Si"], "cartesian_positions_angstrom": [[-1.35, 2.077, -15.488], [-3.063, 6.634, -15.441], [-3.138, 4.11, -15.39], [1.287, 3.673, -15.354], [1.293, 7.069, -15.314], [-1.353, 8.717, -15.302], [2.777, 5.34, -13.981], [-4.842, 5.523, -13.949], [-1.252, 5.303, -13.98], [5.072, 5.647, -13.35], [3.148, 2.802, -13.154], [-2.909, 2.844, -13.132], [-0.1, 3.019, -13.07], [-0.176, 7.52, -13.03], [-3.115, 5.062, -11.334], [-0.086, 5.05, -11.322], [-0.011, 8.073, -11.252], [0.018, 3.119, -11.212], [3.139, 5.05, -11.202], [0.028, 9.978, -11.206], [3.114, 3.162, -11.12], [-3.1, 3.104, -11.125], [1.524, 5.596, -10.388], [-4.65, 5.586, -10.295], [1.551, 2.5, -10.326], [-1.582, 5.594, -10.294], [1.538, 7.48, -10.332], [-1.553, 7.47, -10.306], [-1.525, 2.509, -10.301], [4.684, 5.591, -10.262], [1.539, 4.99, -8.561], [1.546, 3.093, -8.527], [1.539, 8.057, -8.53], [-4.653, 4.984, -8.515], [-1.562, 4.987, -8.524], [-1.544, 8.063, -8.51], [-1.544, 3.092, -8.508], [4.663, 4.984, -8.492], [0.001, 5.574, -7.631], [3.09, 5.574, -7.634], [-3.108, 5.576, -7.614], [0.007, 0.602, -7.608], [3.102, 7.474, -7.634], [-3.11, 7.476, -7.629], [0.004, 2.502, -7.617], [-0.0, 7.468, -7.618], [0.002, 4.988, -5.836], [0.001, 3.09, -5.823], [-3.106, 4.987, -5.829], [-3.107, 3.086, -5.832], [3.101, 4.99, -5.836], [3.105, 3.09, -5.83], [0.002, 0.012, -5.824], [0.001, 8.06, -5.824], [-1.553, 2.501, -4.931], [4.659, 5.576, -4.931], [1.553, 7.475, -4.931], [1.553, 5.576, -4.931], [1.553, 2.501, -4.931], [-4.659, 5.576, -4.931], [-1.553, 7.475, -4.931], [-1.553, 5.576, -4.931], [1.553, 4.988, -3.138], [1.553, 3.089, -3.138], [-1.553, 4.988, -3.138], [-1.553, 3.089, -3.138], [4.659, 4.988, -3.138], [-1.553, 8.062, -3.138], [-4.659, 4.988, -3.138], [1.553, 8.062, -3.138], [0.0, 2.501, -2.242], [0.0, 0.602, -2.242], [-3.106, 2.501, -2.242], [3.106, 5.576, -2.242], [3.106, 2.501, -2.242], [-3.106, 5.576, -2.242], [0.0, 7.475, -2.242], [0.0, 5.576, -2.242], [3.106, 4.988, -0.448], [3.106, 3.089, -0.448], [0.0, 4.988, -0.448], [0.0, 3.089, -0.448], [0.0, 0.014, -0.448], [0.0, 8.062, -0.448], [-3.106, 4.988, -0.448], [-3.106, 3.089, -0.448], [1.553, 2.501, 0.448], [-4.659, 5.576, 0.448], [-1.553, 2.501, 0.448], [4.659, 5.576, 0.448], [-1.553, 7.475, 0.448], [-1.553, 5.576, 0.448], [1.553, 7.475, 0.448], [1.553, 5.576, 0.448], [4.659, 4.988, 2.242], [-1.553, 8.062, 2.242], [1.553, 4.988, 2.242], [1.553, 3.089, 2.242], [-4.659, 4.988, 2.242], [1.553, 8.062, 2.242], [-1.553, 4.988, 2.242], [-1.553, 3.089, 2.242], [3.106, 2.501, 3.138], [-3.106, 5.576, 3.138], [0.0, 2.501, 3.138], [0.0, 0.602, 3.138], [0.0, 7.475, 3.138], [0.0, 5.576, 3.138], [-3.106, 2.501, 3.138], [3.106, 5.576, 3.138], [0.0, 0.014, 4.931], [0.0, 8.062, 4.931], [3.106, 4.988, 4.931], [3.106, 3.089, 4.931], [-3.106, 4.988, 4.931], [-3.106, 3.089, 4.931], [0.0, 4.988, 4.931], [0.0, 3.089, 4.931], [-1.555, 7.474, 5.835], [-1.554, 5.576, 5.823], [1.558, 2.502, 5.836], [-4.658, 5.577, 5.83], [1.553, 7.473, 5.828], [1.554, 5.572, 5.833], [-1.555, 2.499, 5.824], [4.658, 5.573, 5.824], [-1.558, 4.988, 7.618], [4.658, 4.98, 7.619], [1.556, 4.986, 7.634], [-4.656, 4.988, 7.629], [-1.56, 3.088, 7.608], [1.555, 8.062, 7.614], [1.568, 3.086, 7.634], [-1.554, 8.059, 7.631], [-0.005, 2.496, 8.493], [-0.01, 5.577, 8.508], [-0.009, 0.601, 8.511], [0.009, 7.473, 8.524], [3.119, 5.569, 8.53], [3.099, 7.47, 8.516], [-3.1, 5.579, 8.528], [-3.092, 7.475, 8.561], [-0.026, 3.102, 10.262], [-0.029, 4.994, 10.301], [-0.001, 9.955, 10.306], [3.12, 4.991, 10.333], [0.028, 8.079, 10.295], [-3.106, 4.985, 10.326], [-3.116, 3.098, 10.296], [3.134, 3.107, 10.389], [1.546, 5.589, 11.126], [-4.668, 5.646, 11.121], [-1.582, 2.516, 11.206], [1.518, 2.561, 11.203], [-1.572, 5.603, 11.212], [4.668, 5.584, 11.252], [-1.468, 7.535, 11.323], [1.561, 7.546, 11.334], [4.832, 5.03, 13.031], [-1.454, 5.501, 13.07], [1.355, 5.326, 13.133], [-4.703, 5.283, 13.155], [-0.416, 3.155, 13.352], [-0.304, 7.785, 13.981], [-2.925, 3.03, 13.95], [1.879, 2.848, 13.983], [-0.202, 1.251, 15.303], [3.364, 4.577, 15.315], [-2.842, 6.153, 15.355], [1.582, 6.591, 15.392], [-4.704, 4.141, 15.442], [-0.205, 4.558, 15.489], [1.601, 2.871, 16.496], [-2.796, 2.889, 16.871], [-0.326, 7.813, 16.905], [-4.643, 5.374, 17.645], [1.61, 5.363, 17.639], [4.678, 5.376, 17.606], [-1.584, 5.372, 17.66], [-0.264, 2.886, 18.364], [3.412, 2.897, 18.383], [1.569, 7.851, 18.708], [1.565, 1.63, 19.883], [3.35, 6.201, 19.884], [1.565, 4.137, 19.883], [-0.223, 9.493, 19.867], [-2.858, 4.52, 19.899], [-0.219, 6.201, 19.883], [1.562, 7.85, 21.059], [3.395, 2.884, 21.402], [-0.281, 2.896, 21.384], [1.521, 5.361, 22.128], [-4.65, 5.373, 22.122], [-1.546, 5.374, 22.161], [4.715, 5.371, 22.107], [-0.285, 7.86, 22.896], [-2.756, 2.837, 22.862], [1.53, 2.868, 23.271]]}}], "notes_on_the_results": {"notes": ["the search could add or remove atoms at the chemical potentials given, as if from a reservoir, and the interface energy includes what that gained; had the two crystals been their only source, with pure elements left over, the same cells would give 2.97 J/m², or less if those elements reacted in turn"]}, "run_times": ["structure search with the learned potential PET-MAD (198 atoms): 807 s on 16 vCPUs (AMD EPYC).", "r²SCAN relaxation in our DFT code (198 atoms): 174 s on 16 vCPUs (AMD EPYC).", "r²SCAN single point in our DFT code (198 atoms): 584 s on 16 vCPUs (AMD EPYC)."]}